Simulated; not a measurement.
{"formula": "Rb5Li6B11O22", "space_group": "C2", "property": "relaxed structure and formation energy", "method": {"name": "r²SCAN", "program": "dft", "known_error": "On oxides and halides in our tests, it missed measured formation enthalpies by 0.07 eV per atom and volumes by 1% on average. Its competing phases and elements may have used any of our builds. Put on one zero, their energies agreed within 0.13 meV per atom in nine of ten, but about one magnetic run in fifty ended in another state."}, "notes": ["A learned potential took the relaxation's first steps, and DFT finished it. No distortion of lower symmetry was looked for, except any that an order of spins or orbitals brings, so the crystal may be unstable against one.", "The hull is built from a list of measured and predicted phases of these elements, in the same method. Most of those were relaxed by a learned potential and then loosely by DFT, which in a few left the potential's cell as it was.", "A label such as Rb1 counts that element's sites, in the structure's order.", "The formation energy is relative to bcc Rb, bcc Li, α-rhombohedral B and O₂ molecules.", "Our list of phases has no other structure of this formula, so none was compared.", "The gap in r²SCAN is typically 20 to 30% too narrow, by our tests."], "values": {"formation_energy_eV_per_atom": -2.505, "energy_above_hull_meV_per_atom": 2, "cohesive_energy_eV_per_atom": 5.77, "band_gap_eV": 4.99, "gap_is_direct": false, "least_direct_gap_eV": 5.13, "density_g_per_cm3": 2.87, "volume_Å3_per_atom": 12.37, "magnetic_order": "none", "dimensions_of_bonding": 3, "is_polar": true, "nearest_neighbours_Å": {"B–O": 1.33, "Li–O": 1.84, "Rb–O": 2.7}, "neighbours": {"Rb1 and Rb2": "10 O at 2.81 to 3.49 Å and 2 Li at 3.21 to 3.40 Å [more O from 3.79 Å]", "Rb3": "9 O at 2.70 to 3.39 Å and 1 Li at 3.06 Å [1 more O at 3.56 Å]", "Li1": "4 O at 1.89 to 2.09 Å [LiO₄, with angles of 71 to 147°]", "Li2": "5 O at 1.93 to 2.21 Å", "Li3": "4 O at 1.84 to 2.02 Å [LiO₄, with angles of 72 to 133°]", "B1, B4, B5 and B6": "3 O at 1.33 to 1.42 Å", "B2 and B3": "4 O at 1.46 to 1.49 Å", "O1, O10, O11 and O12": "1 B at 1.33 to 1.34 Å, 2 Li at 1.84 to 2.02 Å and 2 Rb at 2.88 to 3.21 Å", "O2 and O6": "2 B at 1.46 to 1.48 Å (118 to 121° apart) and 2 Li at 1.99 to 2.09 Å", "O3, O4 and O9": "2 B at 1.38 to 1.49 Å (116 to 123° apart) and 2 Rb (1 at 2.70 to 2.81 and 1 at 3.28 to 3.38 Å)", "O5": "2 B at 1.41 and 1.42 Å (120° apart), 1 Li at 2.21 Å and 2 Rb at 3.14 and 3.32 Å", "O7": "2 B at 1.40 and 1.46 Å (114° apart) and 3 Rb (1 at 3.12, 1 at 3.35 and 1 at 3.49 Å)", "O8": "2 B at 1.39 and 1.49 Å (124° apart), 2 Li at 2.02 and 2.18 Å and 2 Rb at 3.38 and 3.39 Å"}, "shortest_distances_of_other_pairs_Å": {"Li–B": 2.39, "Li–Li": 2.63, "Rb–B": 3.24}, "lowest_mixture_of_other_formulas": [{"formula": "Rb2Li5B7O14", "space_group": "Ama2", "share_of_atoms": 0.764, "formation_energy_eV_per_atom": -2.528, "structure_is_from": "the Materials Project"}, {"formula": "RbBO2", "space_group": "R-3c", "share_of_atoms": 0.236, "formation_energy_eV_per_atom": -2.44, "structure_is_from": "the Materials Project"}], "energy_above_that_mixture_meV_per_atom": 2}, "measured": ["Measured at 153 K: a = 11.625 Å, b = 7.101 Å, c = 13.744 Å and β = 106.87° (Yang et al., Crystal Growth & Design, 2011; COD 4500907). The relaxed volume is 0.3% larger. In the measured cell, the relaxed fractional coordinates put every atom within 0.07 Å of its measured place.", "Measured: volume 12.34 Å³/atom (153 K, diffraction)."], "structure": {"cell": {"a": 11.636, "b": 7.111, "c": 13.756, "beta": 106.98}, "sites": [["Rb", "2a", 0, 0, 0], ["Rb", "4c", 0.1795, 0.145, 0.7873], ["Rb", "4c", 0.2019, 0.3383, 0.4112], ["Li", "4c", 0.0805, 0.5249, 0.5946], ["Li", "4c", 0.2084, 0.3115, 0.046], ["Li", "4c", 0.2254, 0.6758, 0.7678], ["B", "2b", 0, 0.1488, 0.5], ["B", "4c", 0.0053, 0.8547, 0.4093], ["B", "4c", 0.0127, 0.7161, 0.7654], ["B", "4c", 0.0485, 0.4173, 0.164], ["B", "4c", 0.1457, 0.5602, 0.9257], ["B", "4c", 0.1572, 0.9091, 0.3162], ["O", "2b", 0, 0.3376, 0.5], ["O", "2b", 0, 0.7477, 0.5], ["O", "4c", 0.0462, 0.0453, 0.5892], ["O", "4c", 0.0517, 0.5333, 0.2454], ["O", "4c", 0.0629, 0.4119, 0.9144], ["O", "4c", 0.0633, 0.75, 0.6813], ["O", "4c", 0.07, 0.8637, 0.2253], ["O", "4c", 0.1181, 0.7105, 0.8587], ["O", "4c", 0.1305, 0.8771, 0.4067], ["O", "4c", 0.1408, 0.3125, 0.1587], ["O", "4c", 0.2362, 0.4805, 0.6831], ["O", "4c", 0.2504, 0.0558, 0.0012]], "relaxed_in": "r²SCAN", "before_relaxation": {"source": "a measured one from the Crystallography Open Database", "space_group": "C2", "cell": {"a": 11.625, "b": 7.101, "c": 13.744, "beta": 106.87}, "sites": [["Rb", "2a", 0, 0, 0], ["Rb", "4c", 0.1758, 0.1466, 0.7871], ["Rb", "4c", 0.2034, 0.3501, 0.4114], ["Li", "4c", 0.0799, 0.5226, 0.5963], ["Li", "4c", 0.2077, 0.3151, 0.0458], ["Li", "4c", 0.2266, 0.6755, 0.7673], ["B", "2b", 0, 0.1541, 0.5], ["B", "4c", 0.0058, 0.8561, 0.4099], ["B", "4c", 0.0134, 0.7168, 0.7655], ["B", "4c", 0.048, 0.4195, 0.1646], ["B", "4c", 0.1471, 0.5635, 0.9269], ["B", "4c", 0.1573, 0.9113, 0.3168], ["O", "2b", 0, 0.3392, 0.5], ["O", "2b", 0, 0.7504, 0.5], ["O", "4c", 0.0457, 0.0479, 0.5894], ["O", "4c", 0.0498, 0.5354, 0.2453], ["O", "4c", 0.0629, 0.416, 0.9139], ["O", "4c", 0.0642, 0.7543, 0.6813], ["O", "4c", 0.0698, 0.8657, 0.225], ["O", "4c", 0.1184, 0.7156, 0.8587], ["O", "4c", 0.1306, 0.8768, 0.4061], ["O", "4c", 0.14, 0.3174, 0.1591], ["O", "4c", 0.2362, 0.4804, 0.6836], ["O", "4c", 0.2495, 0.0596, 0.0011]]}}, "notes_on_the_results": {"notes": ["Through their 4 O, Li1 and Li3 each share edges with 2 Li and 1 B, and corners with 4 B. Through its 5 O, Li2 shares edges with 1 Li and 2 B, and corners with 2 Li (Li–O–Li 178°) and 3 B. Through its 3 to 4 O, each B shares edges with 0 to 2 Li, and corners with 1 to 3 Li and 2 to 4 B (B–O–B 114 to 124°). That count leaves out Rb.", "The relaxed crystal is itself among the listed phases, one from the Materials Project, and the Materials Project or the COD lists a sample in its space group.", "No moments survive from a start with parallel spins.", "The band gap is indirect, from a point near k = (0, 0.67, 0) to Γ. The least direct gap lies at Γ. Here k is in the reciprocal axes of the conventional cell."]}, "run_times": {"relaxation_and_ground_state": ["The learned potential PET-MAD, first guess at the structure, which DFT may not use (44 atoms): 37 s on 4 vCPUs (Intel Xeon).", "r²SCAN single point, 2 runs (44 atoms): 21 s (72 k-points) and 25 s (24 k-points, spin-polarised) on 16 vCPUs.", "r²SCAN relaxation (44 atoms, 24 k-points, 7 steps): 32 s on 16 vCPUs (Intel Xeon).", "r²SCAN single point with band energies, 2 runs (44 atoms, 24 k-points): 15 s (bands at 15 k-points) and 1.9 min (bands at 53 k-points) on 16 vCPUs (AMD EPYC).", "Together these used 58 vCPU-minutes."]}}